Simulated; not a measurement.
{"formula": "Sc6RhAs2", "space_group": "P-62m", "property": "magnetic ordering temperature, exchange couplings and magnons", "method": {"name": "r²SCAN linear response, with a classical Monte Carlo", "program": "The DFT code and UppASD 6.0.2"}, "notes": ["The spins are turned slightly, with all the electrons free to relax, and the energy is mapped on E = −Σ J e·e over pairs of unit vectors, so a positive J favours parallel spins.", "The Curie–Weiss temperature is much rougher than an ordering temperature, and can have the wrong sign where couplings compete.", "A coupling's neighbours are the number of such pairs that an atom of its first site has, on average.", "An element's sites are numbered as they come in the structure.", "The remaining notes are on the crystal's structure and ground state.", "r²SCAN can give a metal moments that are too large, or that the real one lacks, and can choose the wrong order."], "structure": {"cell": {"a": 7.389, "c": 3.842}, "sites": [["Sc", "3f", 0.4084, 0, 0], ["Sc", "3g", 0.7504, 0, 0.5], ["Rh", "1a", 0, 0, 0], ["As", "2d", "1/3", "2/3", 0.5]], "relaxed_in": "r²SCAN", "starting_structure": "a calculated one from the Alexandria database"}, "values": {"curie_temperature_K": 340, "mean_field_temperature_K": 450, "curie_weiss_temperature_K": 450, "model_keeps_the_order": true, "magnon_bandwidth_meV": 289, "spin_wave_stiffness_meV_Å2": 624, "exchange_stiffness_pJ_per_m": 5.2, "mean_spins_with_what_they_induce_μB": {"Sc1": 1.27}, "chief_couplings": [{"pair": "Sc1–Sc1", "distance_Å": 3.84, "neighbours": 2, "J_meV": 21.8}, {"pair": "Sc1–Sc1", "distance_Å": 3.88, "neighbours": 4, "J_meV": 10.7}, {"pair": "Sc1–Sc1", "distance_Å": 5.23, "neighbours": 2, "J_meV": -5.1}, {"pair": "Sc1–Sc1", "distance_Å": 5.46, "neighbours": 8, "J_meV": 4.2}, {"pair": "Sc1–Sc1", "distance_Å": 7.39, "neighbours": 2, "J_meV": -3.4}, {"pair": "Sc1–Sc1", "distance_Å": 7.39, "neighbours": 4, "J_meV": 0.8}, {"pair": "Sc1–Sc1", "distance_Å": 7.68, "neighbours": 2, "J_meV": -2.9}]}, "ground_state": {"method": "r²SCAN", "program": "dft", "energy_above_hull_meV_per_atom": 21, "magnetic_order": "ferromagnetic"}, "notes_on_the_results": {"notes": ["In this calculation it is a metal. The moments on Sc2 (0.49 μB), Rh (0.16 μB) and As (0.13 μB) count as induced, and not as spins. Induced moments are by Hirshfeld's partitioning.", "All of one atom's couplings add up to: Sc1 +116 meV. The model fades them out between 12 and 24 Å, and each sum is of the faded ones, though the chief couplings are given whole.", "In the model this order is stable against every small turn, so no spiral, canting or other order lies lower.", "The magnons are from linear spin-wave theory without anisotropy. Their stiffness is the geometric mean of three principal values that run from 570 to 740 meV Å². The higher magnons would be broadened by the electrons' spin flips.", "The response is on a k-mesh of 637 points, with a smearing of 0.1 eV.", "A metal's distant couplings converge slowly. In our test on 142 metals of up to 16 atoms, by the force theorem, a k-mesh 1.5 times as fine, with the couplings faded out by 36 Å, changed the mean-field temperature by a median 1%. It changed those stiffnesses and magnon speeds that we would give as values by a median 3%, and one in ten by over 14%, and it reversed the order's stability against small turns in 9 of the metals."]}, "run_times": {"this_property": ["r²SCAN single point (9 atoms, 112 k-points, spin-polarised, light settings): 14 s on 4 vCPUs (AMD EPYC).", "r²SCAN single point with exchange couplings (9 atoms, 637 k-points, spin-polarised): 18 min on 16 vCPUs (Intel Xeon).", "UppASD, classical Heisenberg Monte Carlo temperature scan with the model's ground state and spin waves (3 spins and 1,416 couplings per cell, supercells of some thousands of spins): 6.0 min on 2 vCPUs (AMD EPYC).", "Together these used 5.0 vCPU-hours."]}}